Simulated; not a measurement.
{"formula": "LiCoPO4", "space_group": "C2/c", "property": "band gap and magnetic moments under pressure", "method": {"name": "r²SCAN+U (U = 2.3 eV on Co), from cells of slightly less and more volume with the shape and atoms relaxed, at 0 K", "program": "dft", "known_error": "In our tests of r²SCAN on nine mostly stiff crystals without moments, the gap's dE/d ln V was on average 1.0 eV from the measured one and its dE/dP 7 meV per GPa, though a soft crystal's error per GPa can be many times that, and those tests say nothing of a magnet's slopes."}, "notes": ["The remaining notes are on the crystal's structure and ground state.", "In our tests on oxides, the gap in r²SCAN with a U missed measured ones by 0.5 eV on average, and was about as often too wide as too narrow.", "r²SCAN+U can choose the wrong magnetic order, or give one to a crystal that really has none.", "With a U, an order of the d orbitals can distort a crystal far more than it really does."], "caution": "Some of these results are doubtful; see the notes after them.", "values": {"gap_slope_with_pressure_meV_per_GPa": -12.0, "gap_slope_with_log_volume_eV": 1.51, "least_direct_gap_slope_with_log_volume_eV": 1.51, "log_moment_slope_with_log_volume": 0.01, "hydrostatic_bulk_modulus_GPa": 126}, "structure": {"cell": {"a": 5.447, "b": 8.168, "c": 6.18, "beta": 90.32}, "sites": [["Li", "4e", 0, 0.3293, 0.25], ["Co", "4a", 0, 0, 0], ["P", "4e", 0, 0.6483, 0.25], ["O", "8f", 0, 0.2469, 0.5459], ["O", "8f", 0.228, 0.4681, 0.7507]], "relaxed_in": "r²SCAN+U (U = 2.3 eV on Co)", "starting_structure": "a calculated one from the Materials Cloud three-dimensional crystals database, as copied in the data set Massive Atomic Diversity"}, "ground_state": {"method": "r²SCAN+U", "program": "dft", "energy_above_hull_meV_per_atom": 0, "band_gap_eV": 3.44, "magnetic_order": "antiferromagnetic"}, "notes_on_the_results": {"notes": ["With 2% less and more volume (steps of 0.02 in ln V), and the shape and atoms relaxed, in the same magnetic order, the pressure changes by +2.64 and −2.38 GPa, which is a bulk modulus of 126 GPa. Each 1% of volume changes a by 0.32%, b by 0.29% and c by 0.39%, and the angles too.", "The r²SCAN+U gap changes by −32 meV when squeezed and by +29 meV when stretched, so dE/d ln V is 1.51 eV and dE/dP is −12.0 meV per GPa.", "The gap stays direct, so the least direct gap has nearly the same slope.", "The integral of the spin density's size, which is 0.43 μB per atom, changes by −0.03% when squeezed and by +0.02% when stretched, so d ln m/d ln V is 0.01.", "Its elastic constants didn't settle whether the structure is mechanically stable, and these results are for it with its symmetry kept.", "The remaining notes are on the crystal's structure and ground state.", "The crystal's structure is within 0.1 Å of space group Cmcm.", "The crystal's relaxation began in space group Cmcm with 14 atoms in the primitive cell, and didn't keep that symmetry."]}, "run_times": {"this_property": ["r²SCAN+U relaxation in a fixed cell, 7 runs (28 atoms, 144 k-points, spin-polarised): from 33 s (2 steps) to 83 s (5 steps) on 16 vCPUs (AMD EPYC), summing to 6.3 min.", "r²SCAN+U single point with band energies, 3 runs (28 atoms, 144 k-points, bands at 56 k-points, spin-polarised): 29 to 35 s each on 16 vCPUs (AMD EPYC), summing to 99 s.", "Together these used 2.1 vCPU-hours."]}}